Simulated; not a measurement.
{"formula": "Sc2Ir5SiB2", "space_group": "P4/mbm", "property": "surface energy and work function", "of": {"face": "(1 1 0)", "termination": "half a plane of Si, with ScIr2 at 0.94 Å beneath it as cut"}, "method": {"name": "r²SCAN on a slab", "program": "dft", "known_error": "In our r²SCAN tests, work functions were 0.2 eV too low on average and up to 0.7 (37 faces of 16 crystals), and five elements' mean surface energies within 21% of measurement; compounds' are untested."}, "notes": ["The surface stress is rough: in our test on one face of a metal, it went from 0.8 to 1.9 N/m with the mesh and the thickness.", "The cut leaves half of one plane on each side, and a face that ends in a whole plane can have very different values.", "The cut breaks 19.8 Ir–Si (2.58 Å), 19.8 Sc–Ir (2.83 Å), 9.9 Ir–Ir (2.91 Å) and 5.0 Sc–B (2.61 Å) bonds per nm², for the two new faces together.", "The slab is bare and stoichiometric. A learned potential (PET-OMat) chose its cut and starting positions, from which r²SCAN relaxed it. A reconstruction may have been missed, and no other thickness was tried.", "The values leave out spin–orbit coupling."], "structure": {"cell": {"a": 9.187, "c": 3.108}, "sites": [["Sc", "4g", 0.1753, 0.6753, 0], ["Ir", "2c", 0, 0.5, 0.5], ["Ir", "8j", 0.0704, 0.2123, 0.5], ["Si", "2a", 0, 0, 0], ["B", "4g", 0.3761, 0.8761, 0]], "relaxed_in": "r²SCAN", "starting_structure": "a measured one from the Crystallography Open Database", "slab": {"atoms": 80, "thickness_A": 13.0, "surface_cell": {"a": 6.22, "b": 12.99, "gamma": 90.0}}}, "values": {"surface_energy_J_per_m2": 2.18, "work_function_eV": 4.51, "tensile_surface_stress_averaged_over_directions_N_per_m": 3.3, "outer_atoms_move_out_from_slab_middle_A": {"Si": -0.21}}, "ground_state": {"method": "r²SCAN", "program": "dft", "energy_above_hull_meV_per_atom": 0, "magnetic_order": "none"}, "run_times": {"this_property": ["The learned potential PET-OMat, first guess at the structure, which DFT may not use (20 atoms): 8 s on 4 vCPUs (AMD EPYC).", "The learned potential PET-OMat, screening and relaxations of candidate slabs, 3 runs (at most 112 atoms): from 71 s (1 face) to 2.1 min (10 faces) on 16 vCPUs, summing to 5.1 min.", "r²SCAN relaxation in a fixed cell, 2 runs (100 atoms, 12 k-points, cell with vacuum): 2.9 min (6 steps) and 4.5 min (7 steps) on 16 vCPUs.", "r²SCAN single point, 2 runs (100 atoms, 30 k-points, cell with vacuum): 8 to 11 s each on one H100 GPU.", "r²SCAN single point, 2 runs: 1.8 min (40 atoms, 450 k-points) and 4.4 min (20 atoms, 930 k-points) on 4 vCPUs (Intel Xeon 6975P-C).", "r²SCAN relaxation in a fixed cell (40 atoms, 48 k-points, cell with vacuum, 5 steps): 6 s on one H100 GPU.", "r²SCAN relaxation in a fixed cell (80 atoms, 18 k-points, cell with vacuum, 7 steps): 72 s on 16 vCPUs (AMD EPYC).", "r²SCAN single point, 3 runs: from 2.5 min (20 atoms, 864 k-points) to 8.4 min (40 atoms, 108 k-points, cell with vacuum) on 4 vCPUs (Intel Xeon), summing to 19 min.", "Together these used 5.3 vCPU-hours and 25 s of an H100.", "These runs were for 4 cuts of its faces together."]}}